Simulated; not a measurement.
{"series": "Guests put into the same voids of amorphous NbN, in which only the guest changes", "guest": "Ge", "host": "amorphous NbN", "what": "One extra Ge atom, put in turn into each cell's roomiest void and the roomiest that lies 4.5 Å or more from that, and the lowest way that was found out of the place in which it comes to rest. That can be the site of a host atom, which it has pushed away. These are single hops, often uphill or with neighbours moving too, and not a path across the film.", "method": "Plane-wave PAW DFT in our DFT code, in neutral cells at the host's own lattice, with a Gaussian smearing of 0.1 eV and no vibrational terms. r²SCAN relaxed the atoms to about 0.025 eV/Å, and ran climbing-image elastic bands to 0.06, at the one k-point (¼, ¼, ¼) and without the program's default test that a top has only one unstable direction. Its energies are single points with a search for lower electronic states, on a shifted 2×2×2 mesh, with a smooth cutoff centred on 510 eV, and are extrapolated to no smearing. PBEsol and RPBE have the same structures, scaled to the host's volume in that functional, with no relaxation or search of their own, so a very low barrier can come out negative. They start from r²SCAN's state, or for a foreign guest from V to Ni afresh, with a moment on it.", "search": "The learned potential PET-MAD-S 1.6 let the guest fall, up to six times, to any lower state that it found within 2 Å or behind a barrier under 0.3 eV. It then pulled it in up to 16 directions until it rested in a well 2 Å or more away, and relaxed up to six of those paths. r²SCAN ran up to four of the lowest. From r²SCAN's start, another learned potential then made bands to up to 32 points around the guest, and r²SCAN ran up to three of the lowest. Where r²SCAN met a lower start, both searches proposed again from there, for up to six rounds in all. r²SCAN's lowest band from the last start that moves the guest 1.8 Å or more is given, with any that ends in a well preferred. In 3 of the voids a like guest's result pointed to a much lower path or site, so its path, or its whole structure with this guest in its place, was tried too, with more rounds from any lower start. ", "definitions": "The solution energy is the cell's with the guest, less the host's and that of an atom of the guest's element. Where the host relaxed to a lower state once the guest was taken out, that state is the reference (host_settled_by_eV). The barrier is the path's top over its start, and the top over the element is the sum of those two. Any settling of the glass along the path counts in its top and end. An element's reference is its crystal, relaxed in each functional: diamond-type Ge. A rate is (kT/h) exp(−barrier/kT), with that prefactor assumed, for a guest that is already at the start. It ignores the hop back, and so is no rate of diffusion. Neighbours lie within 0.45 Å of the sum of the two covalent radii. Charges and volumes are Bader's, and are null where the program warned of unstable basins at or beside the guest, and for Be, whose charges proved erratic. Moments are Hirshfeld's, and in a host that is otherwise no magnet a small one on the cell alone may be an artefact. atoms_near lists those within 3.6 Å of the guest, by their x, y and z from it in Å. band is at the one k-point, and gives each image's distance of the guest from its start in Å, and its energy in eV. Of the other bands, an unfinished one was usually stopped as too high, so its top is no saddle, and one to no well ends under 0.05 eV below its top. band's_warnings are the program's own codes. estimated_change_at_a_relaxed_volume_eV comes from the pressures and the bulk modulus, and isn't included in any value.", "lab_check": "This missed its check. It rests on three loose measurements of Cu's activation energy, with a mark of 25% on average. The last probably includes the energy of solution, and our mean top over the element is 58% under it. We found no value that we could use for amorphous Ta–N, Ta–Si–N, Ti–Si–N, W–N or a carbide. In 32 scored cases in metallic glasses the same barrier was on average 53% off, and too low in all. So these single hops' barriers and rates shouldn't be taken for those of long-range diffusion. No solution energy was checked.", "known_errors": "Sites differ, so in nitrides and carbides a case's mean solution energy has a standard error of about 0.24 eV (34% of its typical size), and its mean barrier one of 0.23 eV (18%). In other hosts those are 0.16 eV (26%) and 0.18 eV (16%). A missed path leaves a barrier too high, and a missed site leaves a solution energy too high and usually its barrier too low. A settling of the glass that no run exposed counts as binding, and leaves a solution energy too low. The later rounds of the search lowered the first round's top by over 0.1 eV in 161 of 791 voids. In 5% of hops the motion across the top is chiefly the host's, so the barrier of the guest's own step may differ. In 15 cases, a search twice as hard from another seed moved 90 solution energies by a mean of 0.24 eV (31% of their mean size): 22 down and 14 up by over 0.1 eV, and at worst by 2.0. It moved 88 barriers by a mean of 0.29 eV (22% of their mean size): 22 down and 24 up by over 0.1 eV, and at worst by 2.5. It moved those 15 cases' mean barriers by a mean of 0.16 eV (12% of their mean size). Going from the one k-point to the mesh moved 1309 barriers of voids and vacancies by a mean of 0.05 eV (5% of their mean size), and a 3×3×3 mesh then moved 16 voids' barriers by a mean of 0.02 eV (1% of their mean size). VASP's r²SCAN, on the same structures, differed from 23 barriers by a mean of 0.005 eV (0.5% of their mean size). The test of a top's order left 13 voids' barriers unchanged, 12 of them in metallic glasses. Three more, in trial cells of nitrides, gave no comparison, as the repeat found a lower start. No larger cell was tried.", "the_host": {"cells": "3 periodic cells with no surface, chosen from four or five for a low energy and no strong Bragg peak, though so small a cell can be partly ordered or demixed. Learned potentials quenched them from the melt (NEP89, under 1 GPa, at about 100 K/ps; PET-MAD-S 1.6 at about 200 K/ps), with springs to keep hot anions from pairing. The learned PET-MAD-S 1.6 annealed each briefly and kept whichever of 500 or more local disturbances, swaps of unlike atoms among them, lowered it, and r²SCAN relaxed it to about zero stress. Such a glass can still settle further, and a deposited film can be more porous, less pure or crystalline.", "atoms_in_a_cell": {"N": 56, "Nb": 56}, "in_r²SCAN_without_spin": {"density_g_cm3": 7.47, "one_cell's_rough_bulk_modulus_GPa": 240, "states_at_the_Fermi_level_per_eV_and_atom": 0.36, "mean_Bader_charges_e": {"N": -1.64, "Nb": 1.64}}}, "over_the_voids": {"solution_energy_eV": {"count": 6, "mean": {"r²SCAN": 1.28, "PBEsol": 0.81, "RPBE": 1.33}, "r²SCAN's_range": [2.32], "r²SCAN's_standard_error": 0.31, "methods'_agreement_beyond_0.05_eV": {"on_each_member's_sign": {"agree": 6, "disagree": 0}, "on_each_pair's_order": {"agree": 14, "disagree": 1}}}, "barrier_eV": {"count": 6, "mean": {"r²SCAN": 1.76, "PBEsol": 1.81, "RPBE": 1.63}, "r²SCAN's_range": [0.5, 3.27], "r²SCAN's_standard_error": 0.4, "methods'_agreement_beyond_0.05_eV": {"on_each_member's_sign": {"agree": 6, "disagree": 0}, "on_each_pair's_order": {"agree": 15, "disagree": 0}}}, "top_over_the_element_eV": {"count": 6, "mean": {"r²SCAN": 3.04, "PBEsol": 2.62, "RPBE": 2.96}, "r²SCAN's_range": [2.42, 3.9], "r²SCAN's_standard_error": 0.23, "methods'_agreement_beyond_0.05_eV": {"on_each_member's_sign": {"agree": 6, "disagree": 0}, "on_each_pair's_order": {"agree": 14, "disagree": 1}}}}, "voids": [{"cell": 1, "solution_energy_eV": {"r²SCAN": 2.32, "PBEsol": 1.97, "RPBE": 2.37}, "barrier_eV": {"r²SCAN": 1.24, "PBEsol": 0.78, "RPBE": 1.15}, "top_over_the_element_eV": {"r²SCAN": 3.56, "PBEsol": 2.75, "RPBE": 3.52}, "end_over_start_eV": {"r²SCAN": 1.04, "PBEsol": 0.68, "RPBE": 1.06}, "log10_of_the_hop's_rate_per_s": {"100 °C": {"r²SCAN": -3.9, "PBEsol": 2.4, "RPBE": -2.6, "spread": 6.3}, "400 °C": {"r²SCAN": 3.9, "PBEsol": 7.3, "RPBE": 4.5, "spread": 3.4}}, "in_r²SCAN": {"start's_distance_from_the_void_Å": 0.4, "at_the_start": {"neighbours": {"N": {"count": 2, "shortest_Å": 1.91, "mean_Å": 1.95}, "Nb": {"count": 9, "shortest_Å": 2.7, "mean_Å": 2.85}}, "charge_e": 0.25, "volume_Å³": 13.6, "moment_μB": 0.0, "atoms_near": "N -0.39 1.75 -0.64; N 1.24 0.51 1.47; N -2.52 -0.15 -0.29; Nb 1.10 -2.11 1.27; Nb 2.72 -0.04 0.00; N 0.11 -2.72 -0.43; Nb 1.02 -1.64 -2.00; Nb -1.66 -2.01 -0.97; Nb -1.70 0.71 -2.15; Nb -2.12 1.72 0.82; Nb 1.21 1.37 -2.22; Nb -0.31 0.40 2.91; N -0.48 -1.73 2.55; Nb 1.26 2.70 1.01; N 2.51 1.94 -0.57; N -0.97 -1.33 -2.83; N -0.51 2.46 2.14; N 2.59 -0.16 -2.22"}, "host_atoms_displaced_over_1_Å_at_the_start": {}, "rise_in_the_cell's_pressure_on_insertion_GPa": 1.88, "estimated_change_at_a_relaxed_volume_eV": {"solution_energy": -0.07, "barrier": 0.06}, "at_the_top": {"neighbours": {"N": {"count": 3, "shortest_Å": 2.02, "mean_Å": 2.06}, "Nb": {"count": 5, "shortest_Å": 2.68, "mean_Å": 2.86}}, "charge_e": 0.65, "volume_Å³": 14.8, "moment_μB": 0.0, "atoms_near": "N 0.93 1.77 0.30; N 0.21 -1.31 -1.60; N 0.80 -1.58 1.10; Nb 2.17 -1.39 -0.73; Nb -0.49 1.90 1.97; Nb -1.46 -2.09 1.29; Nb -1.74 -0.83 -2.16; N 3.03 0.18 0.44; Nb 2.49 1.38 -1.16; N -2.51 1.09 -1.48; N 1.23 0.74 2.80; Nb -3.28 0.24 0.23; N -2.85 -1.69 -0.61; Nb 0.95 -0.27 -3.26; Nb 0.08 -1.08 3.26; N -2.55 1.82 1.44"}, "moving_most_across_the_top": "the guest", "at_the_end": {"neighbours": {"N": {"count": 3, "shortest_Å": 1.97, "mean_Å": 1.98}, "Nb": {"count": 6, "shortest_Å": 2.69, "mean_Å": 2.94}}, "charge_e": 0.89, "volume_Å³": 13.3, "moment_μB": 0.0}, "jump_Å": 2.02, "neighbours_left_behind": 7, "other_atoms_that_moved_over_1_Å": ["N 1.9", "Nb 1.6", "N 1.2"], "band": [[0.0, 0.0], [0.1, 0.13], [0.1, 0.83], [0.2, 1.14], [0.2, 0.73], [0.3, 0.52], [1.0, 0.64], [1.3, 1.0], [1.8, 1.32], [2.0, 1.18]], "other_bands'_tops_eV": ["1.98 (unfinished)", "2.75 (unfinished)", "2.81 (unfinished)"], "moved_with_spin": false, "rise_in_the_cell's_pressure_from_start_to_top_GPa": -1.32}}, {"cell": 1, "solution_energy_eV": {"r²SCAN": 0.63, "PBEsol": 0.27, "RPBE": 0.75}, "barrier_eV": {"r²SCAN": 3.27, "PBEsol": 3.55, "RPBE": 3.02}, "top_over_the_element_eV": {"r²SCAN": 3.9, "PBEsol": 3.83, "RPBE": 3.77}, "end_over_start_eV": {"r²SCAN": 2.35, "PBEsol": 2.89, "RPBE": 2.27}, "log10_of_the_hop's_rate_per_s": {"100 °C": {"r²SCAN": -31.3, "PBEsol": -35.1, "RPBE": -27.9, "spread": 7.2}, "400 °C": {"r²SCAN": -11.3, "PBEsol": -13.5, "RPBE": -9.5, "spread": 4.0}}, "in_r²SCAN": {"start's_distance_from_the_void_Å": 0.5, "at_the_start": {"neighbours": {"N": {"count": 1, "shortest_Å": 2.19, "mean_Å": 2.19}, "Nb": {"count": 8, "shortest_Å": 2.65, "mean_Å": 2.8}}, "charge_e": -0.73, "volume_Å³": 18.5, "moment_μB": 0.0, "atoms_near": "N 1.45 -1.62 0.24; Nb -1.46 -0.52 2.16; Nb -1.92 1.82 -0.39; Nb 1.69 -0.22 2.14; Nb 0.41 1.45 -2.32; Nb -0.42 -2.73 0.22; Nb 1.21 2.51 0.54; Nb 2.77 0.15 -0.79; N 1.55 -0.40 -2.46; N -2.83 0.46 0.88; Nb -2.04 -1.29 -1.86; N -0.21 2.93 -0.89; N -0.21 -2.34 -2.02; N -2.38 -2.10 0.29; N 2.95 1.26 1.07; N -0.49 -2.47 2.32; Nb 1.88 -2.50 -1.72; N 0.10 -0.21 3.57"}, "host_atoms_displaced_over_1_Å_at_the_start": {"N": 2, "Nb": 1}, "rise_in_the_cell's_pressure_on_insertion_GPa": 1.63, "estimated_change_at_a_relaxed_volume_eV": {"solution_energy": -0.05, "barrier": -0.27}, "at_the_top": {"neighbours": {"N": {"count": 1, "shortest_Å": 1.94, "mean_Å": 1.94}, "Nb": {"count": 7, "shortest_Å": 2.46, "mean_Å": 2.71}}, "charge_e": -0.39, "volume_Å³": 15.6, "moment_μB": 0.0, "atoms_near": "N 1.18 -0.31 1.50; Nb 0.67 1.94 -1.36; Nb -0.54 -1.71 1.73; Nb -0.43 -0.92 -2.30; Nb -2.54 -0.31 -0.13; Nb -0.94 1.80 1.67; N 1.46 -2.04 -1.09; N 2.54 0.98 -0.67; N -2.52 1.65 0.23; N 0.78 2.91 0.60; Nb 2.34 1.61 1.38; Nb 2.64 -1.57 0.75; N -0.70 1.25 -2.85; Nb 2.56 -0.60 -2.17; N -2.50 -0.63 -2.27; N -2.83 -1.03 1.89; Nb 0.10 -3.56 -0.47"}, "moving_most_across_the_top": "the guest", "at_the_end": {"neighbours": {"Nb": {"count": 8, "shortest_Å": 2.43, "mean_Å": 2.74}}, "charge_e": -0.81, "volume_Å³": 17.4, "moment_μB": 0.0}, "jump_Å": 3.31, "neighbours_left_behind": 6, "other_atoms_that_moved_over_1_Å": ["N 2.4", "Nb 1.0"], "band": [[0.0, 0.0], [0.3, 1.46], [0.8, 2.91], [0.5, 0.91], [1.5, 0.92], [1.3, 1.41], [1.2, 1.18], [1.5, 2.11], [2.4, 2.39], [2.7, 3.08], [3.3, 2.15]], "other_bands'_tops_eV": ["2.36 (to no well)", "4.45 (unfinished)", "5.79 (unfinished)", "6.20 (unfinished)"], "moved_with_spin": false, "rise_in_the_cell's_pressure_from_start_to_top_GPa": 2.59}}, {"cell": 2, "solution_energy_eV": {"r²SCAN": 2.1, "PBEsol": 1.6, "RPBE": 2.08}, "barrier_eV": {"r²SCAN": 0.5, "PBEsol": 0.54, "RPBE": 0.33}, "top_over_the_element_eV": {"r²SCAN": 2.6, "PBEsol": 2.14, "RPBE": 2.41}, "end_over_start_eV": {"r²SCAN": -0.19, "PBEsol": -0.24, "RPBE": -0.34}, "log10_of_the_hop's_rate_per_s": {"100 °C": {"r²SCAN": 6.2, "PBEsol": 5.7, "RPBE": 8.4, "spread": 2.7}, "400 °C": {"r²SCAN": 9.4, "PBEsol": 9.1, "RPBE": 10.7, "spread": 1.6}}, "in_r²SCAN": {"start's_distance_from_the_void_Å": 1.4, "at_the_start": {"neighbours": {"N": {"count": 2, "shortest_Å": 1.96, "mean_Å": 1.98}, "Nb": {"count": 5, "shortest_Å": 2.62, "mean_Å": 2.83}}, "charge_e": 0.53, "volume_Å³": 15.6, "moment_μB": 0.0, "atoms_near": "N -1.16 -1.46 -0.60; N -1.41 1.40 0.22; N 2.17 0.77 1.05; Nb 1.21 -0.55 2.26; Nb 0.53 -1.78 -1.90; Nb -2.71 -0.25 0.64; N -0.26 0.69 2.87; Nb 2.92 -0.68 -0.31; N 2.11 -0.35 -2.21; Nb -1.26 -2.52 1.24; N 2.13 -2.00 1.17; N -0.92 1.18 -2.81; Nb -0.55 3.34 0.22; Nb -2.53 1.77 -1.72; N 1.28 3.30 -0.35; Nb -1.84 1.85 2.45"}, "host_atoms_displaced_over_1_Å_at_the_start": {"Nb": 1}, "rise_in_the_cell's_pressure_on_insertion_GPa": 2.25, "estimated_change_at_a_relaxed_volume_eV": {"solution_energy": -0.08, "barrier": -0.1}, "at_the_top": {"neighbours": {"N": {"count": 1, "shortest_Å": 1.85, "mean_Å": 1.85}, "Nb": {"count": 7, "shortest_Å": 2.57, "mean_Å": 3.01}}, "charge_e": 0.23, "volume_Å³": 17.9, "moment_μB": 0.0, "atoms_near": "N -1.73 -0.08 0.65; N 1.73 0.92 -1.38; Nb 0.50 -1.36 -2.12; Nb 2.47 0.61 0.57; N 1.72 -0.74 2.06; Nb -2.67 -0.61 -1.10; N -0.17 -2.59 1.55; Nb -1.79 -1.34 2.28; Nb 2.12 -2.28 0.71; N -1.40 -2.16 -1.91; Nb 0.34 1.60 -2.78; N 1.67 2.05 1.89; Nb 0.81 0.75 3.10; N -1.32 2.37 -1.89; Nb -0.59 -3.46 -0.37"}, "moving_most_across_the_top": "Nb, 2.6 Å from the guest", "at_the_end": {"neighbours": {"N": {"count": 2, "shortest_Å": 1.96, "mean_Å": 1.99}, "Nb": {"count": 6, "shortest_Å": 2.57, "mean_Å": 2.84}}, "charge_e": 0.27, "volume_Å³": 16.1, "moment_μB": 0.0}, "jump_Å": 2.0, "neighbours_left_behind": 4, "other_atoms_that_moved_over_1_Å": ["Nb 1.9"], "band": [[0.0, 0.0], [0.2, 0.32], [0.2, 0.15], [0.9, 0.38], [1.3, 0.41], [1.6, 0.59], [1.9, 0.04], [2.0, -0.09]], "other_bands'_tops_eV": ["1.04", "1.06 (unfinished)", "1.88 (unfinished)", "2.76 (unfinished)", "1.09 (unfinished)"], "moved_with_spin": false, "rise_in_the_cell's_pressure_from_start_to_top_GPa": 1.03}}, {"cell": 2, "took_the_site_of_a_host_atom": "Nb", "doubts": ["Some of these results are doubtful; see the notes after them."], "solution_energy_eV": {"PBEsol": 0.06, "RPBE": 0.54}, "barrier_eV": {"r²SCAN": 2.3, "PBEsol": 2.63, "RPBE": 2.18}, "top_over_the_element_eV": {"PBEsol": 2.69, "RPBE": 2.72}, "end_over_start_eV": {"r²SCAN": 2.1, "PBEsol": 2.53, "RPBE": 1.98}, "log10_of_the_hop's_rate_per_s": {"100 °C": {"r²SCAN": -18.2, "PBEsol": -22.6, "RPBE": -16.6, "spread": 6.0}, "400 °C": {"r²SCAN": -4.1, "PBEsol": -6.5, "RPBE": -3.2, "spread": 3.3}}, "host_settled_by_eV": {"r²SCAN": 0.4}, "in_r²SCAN": {"start's_distance_from_the_void_Å": 2.0, "at_the_start": {"neighbours": {"N": {"count": 1, "shortest_Å": 2.11, "mean_Å": 2.11}, "Nb": {"count": 6, "shortest_Å": 2.77, "mean_Å": 2.86}}, "charge_e": -0.21, "volume_Å³": 19.4, "moment_μB": 0.0, "atoms_near": "N -1.53 -1.35 -0.55; N 1.54 2.12 0.22; Nb -2.69 0.33 0.56; Nb 0.36 2.35 -1.49; Nb -0.82 -2.55 1.00; N -1.67 0.79 2.21; Nb 2.67 0.67 -0.92; Nb 1.84 -1.21 1.89; Nb -1.91 -0.14 -2.23; N 2.05 -0.93 -2.15; N 1.30 -2.98 0.90; N -0.27 -1.73 2.89; N -1.32 3.15 -0.45; N -0.39 -1.62 -3.06; Nb 2.48 1.48 1.96; Nb 2.68 -2.22 -0.66; N -0.90 1.55 -3.07"}, "host_atoms_displaced_over_1_Å_at_the_start": {"N": 1, "Nb": 1}, "rise_in_the_cell's_pressure_on_insertion_GPa": 1.33, "estimated_change_at_a_relaxed_volume_eV": {"solution_energy": 0.01, "barrier": -0.08}, "at_the_top": {"neighbours": {"N": {"count": 1, "shortest_Å": 2.24, "mean_Å": 2.24}, "Nb": {"count": 6, "shortest_Å": 2.57, "mean_Å": 2.67}}, "charge_e": -0.34, "volume_Å³": 17.4, "moment_μB": 0.0, "atoms_near": "N 0.00 1.64 -1.52; N -0.49 -1.16 2.08; Nb 1.67 1.73 0.93; Nb 1.82 0.61 -1.76; Nb -1.64 -1.95 0.64; Nb -1.72 1.97 0.58; Nb -0.35 -1.85 -1.92; Nb -1.43 0.68 -2.38; N 2.88 0.16 0.03; N -2.80 0.02 0.99; N -0.71 1.64 2.58; N -0.22 -3.16 -0.35; N -2.41 -1.35 -1.77; Nb 0.84 0.02 3.20; N 0.46 -0.33 -3.28"}, "moving_most_across_the_top": "N, 2.2 Å from the guest", "at_the_end": {"neighbours": {"Nb": {"count": 6, "shortest_Å": 2.6, "mean_Å": 2.65}}, "charge_e": -0.59, "volume_Å³": 18.4, "moment_μB": 0.0}, "jump_Å": 2.37, "neighbours_left_behind": 4, "other_atoms_that_moved_over_1_Å": ["N 1.6"], "band": [[0.0, 0.0], [0.0, 0.29], [0.1, 0.28], [0.3, 0.39], [0.7, 0.54], [1.0, 0.74], [1.4, 1.61], [1.8, 1.94], [2.0, 2.12], [2.2, 2.2], [2.4, 2.06]], "other_bands'_tops_eV": ["2.35", "2.35", "2.99 (unfinished)", "3.05 (unfinished)", "4.37 (unfinished)"], "moved_with_spin": false, "rise_in_the_cell's_pressure_from_start_to_top_GPa": 1.66}, "notes_on_the_results": {"doubts": ["The host settled by 0.4 eV around this guest, so its cell is no longer quite the one that other guests met."]}}, {"cell": 3, "solution_energy_eV": {"r²SCAN": 1.11, "PBEsol": 0.46, "RPBE": 1.08}, "barrier_eV": {"r²SCAN": 1.31, "PBEsol": 1.44, "RPBE": 1.22}, "top_over_the_element_eV": {"r²SCAN": 2.42, "PBEsol": 1.9, "RPBE": 2.3}, "end_over_start_eV": {"r²SCAN": 0.85, "PBEsol": 1.08, "RPBE": 1.01}, "log10_of_the_hop's_rate_per_s": {"100 °C": {"r²SCAN": -4.8, "PBEsol": -6.5, "RPBE": -3.6, "spread": 2.9}, "400 °C": {"r²SCAN": 3.3, "PBEsol": 2.4, "RPBE": 4.0, "spread": 1.6}}, "in_r²SCAN": {"start's_distance_from_the_void_Å": 1.7, "at_the_start": {"neighbours": {"N": {"count": 1, "shortest_Å": 2.03, "mean_Å": 2.03}, "Nb": {"count": 7, "shortest_Å": 2.56, "mean_Å": 2.84}}, "charge_e": -0.34, "volume_Å³": 18.2, "moment_μB": 0.0, "atoms_near": "N 0.45 -1.62 1.13; Nb -1.72 -0.95 -1.65; Nb 1.83 -0.12 1.89; N -0.27 2.66 -0.22; Nb 1.18 -0.80 -2.29; Nb 1.73 1.92 -0.81; N 0.50 1.46 2.33; Nb -1.42 1.99 -1.63; Nb -1.07 2.42 1.68; N -0.80 0.27 -3.04; Nb -0.32 -3.18 -0.16; N -3.00 0.66 -0.93; N 2.98 -0.08 -1.28; N -2.45 -2.13 -0.16; N -0.33 -2.47 -2.17; N 2.91 1.65 0.92; Nb -0.66 -1.98 2.81"}, "host_atoms_displaced_over_1_Å_at_the_start": {"N": 1, "Nb": 2}, "rise_in_the_cell's_pressure_on_insertion_GPa": 1.51, "estimated_change_at_a_relaxed_volume_eV": {"solution_energy": -0.05, "barrier": -0.02}, "at_the_top": {"neighbours": {"N": {"count": 1, "shortest_Å": 1.98, "mean_Å": 1.98}, "Nb": {"count": 6, "shortest_Å": 2.55, "mean_Å": 2.82}}, "charge_e": 0.02, "volume_Å³": 16.4, "moment_μB": 0.0, "atoms_near": "N -0.89 -0.78 1.59; N 2.18 0.73 -0.79; Nb -0.39 -0.34 -2.50; Nb 0.64 0.58 2.47; N -1.47 2.19 0.11; Nb 0.56 2.58 -0.23; Nb -1.55 -2.43 0.32; Nb -2.83 -0.12 -1.13; Nb 0.87 -2.09 2.13; N -1.59 -2.05 -1.72; N 2.37 -0.56 2.15; N 1.29 -1.79 -2.43; N 1.85 2.42 1.41; N -0.68 2.10 2.63; N 2.41 -2.44 0.17; N -2.01 1.20 -2.55; Nb 0.87 -3.29 -0.91"}, "moving_most_across_the_top": "the guest", "at_the_end": {"neighbours": {"N": {"count": 2, "shortest_Å": 1.95, "mean_Å": 2.15}, "Nb": {"count": 8, "shortest_Å": 2.63, "mean_Å": 2.85}}, "charge_e": -0.17, "volume_Å³": 15.6, "moment_μB": 0.0}, "jump_Å": 2.09, "neighbours_left_behind": 2, "other_atoms_that_moved_over_1_Å": ["Nb 1.3", "N 1.3"], "band": [[0.0, 0.0], [0.3, 0.78], [0.4, 1.04], [0.6, 1.07], [0.8, 1.34], [0.9, 1.09], [0.8, 1.08], [1.5, 1.38], [2.0, 1.25], [2.1, 1.03], [2.1, 0.77]], "other_bands'_tops_eV": ["2.08", "2.11", "2.66", "2.96 (to no well)", "2.55 (unfinished)", "2.89 (unfinished)", "4.38 (unfinished)"], "moved_with_spin": false, "rise_in_the_cell's_pressure_from_start_to_top_GPa": 0.29}}, {"cell": 3, "solution_energy_eV": {"r²SCAN": 1.02, "RPBE": 1.14}, "barrier_eV": {"r²SCAN": 1.96, "PBEsol": 1.94, "RPBE": 1.89}, "top_over_the_element_eV": {"r²SCAN": 2.98, "PBEsol": 2.44, "RPBE": 3.04}, "end_over_start_eV": {"r²SCAN": 1.66, "PBEsol": 1.69, "RPBE": 1.62}, "log10_of_the_hop's_rate_per_s": {"100 °C": {"r²SCAN": -13.5, "PBEsol": -13.4, "RPBE": -12.7, "spread": 0.8}, "400 °C": {"r²SCAN": -1.5, "PBEsol": -1.4, "RPBE": -1.0, "spread": 0.5}}, "in_r²SCAN": {"start's_distance_from_the_void_Å": 1.5, "at_the_start": {"neighbours": {"Nb": {"count": 7, "shortest_Å": 2.56, "mean_Å": 2.85}}, "charge_e": -0.88, "volume_Å³": 21.4, "moment_μB": 0.0, "atoms_near": "Nb -0.01 -1.02 2.35; Nb -0.41 2.54 -0.94; Nb 1.36 1.83 1.55; Nb 2.26 0.62 -1.52; N 2.76 0.96 0.37; N -1.13 -1.31 -2.40; Nb -2.58 0.21 -1.49; Nb -1.17 -2.65 -0.83; N 0.80 1.70 -2.44; Nb 2.74 -0.94 1.08; N -0.82 -2.71 1.39; N -0.45 2.94 1.10; N 1.58 -0.97 -2.65; Nb -2.65 -1.55 1.22; N -3.35 0.16 0.43; N -2.42 2.30 -0.72; Nb -0.08 0.18 -3.42; N 0.22 1.45 3.23; Nb 1.04 -3.32 0.87"}, "host_atoms_displaced_over_1_Å_at_the_start": {"N": 3, "Nb": 2}, "rise_in_the_cell's_pressure_on_insertion_GPa": 1.16, "estimated_change_at_a_relaxed_volume_eV": {"solution_energy": -0.03, "barrier": -0.03}, "at_the_top": {"neighbours": {"N": {"count": 1, "shortest_Å": 1.85, "mean_Å": 1.85}, "Nb": {"count": 6, "shortest_Å": 2.57, "mean_Å": 2.95}}, "charge_e": 0.27, "volume_Å³": 18.3, "moment_μB": 0.0, "atoms_near": "N 0.57 1.69 -0.51; Nb 1.01 -2.02 1.22; N -2.44 -0.78 -0.62; N -0.92 -1.61 1.96; Nb 2.45 0.79 0.87; N -1.72 1.34 -1.87; Nb 0.22 1.49 -2.57; Nb -1.71 -2.56 0.12; Nb -0.05 -0.05 3.16; Nb -1.73 -0.80 -2.54; N -2.14 2.17 0.93; Nb -1.25 3.04 -0.64; N 3.36 0.01 -0.84; N 1.68 2.59 1.75"}, "moving_most_across_the_top": "the guest", "at_the_end": {"neighbours": {"N": {"count": 1, "shortest_Å": 1.91, "mean_Å": 1.91}, "Nb": {"count": 7, "shortest_Å": 2.64, "mean_Å": 2.98}}, "charge_e": 0.05, "volume_Å³": 18.3, "moment_μB": 0.0}, "jump_Å": 2.36, "neighbours_left_behind": 5, "other_atoms_that_moved_over_1_Å": ["N 2.2"], "band": [[0.0, 0.0], [0.1, 0.24], [0.1, 0.22], [0.2, 0.39], [0.4, 0.8], [0.4, 1.03], [0.1, 0.86], [0.4, 1.12], [1.0, 1.3], [1.8, 1.9], [2.4, 1.59]], "other_bands'_tops_eV": ["2.68", "2.60 (unfinished)", "3.92 (unfinished)", "4.22 (unfinished)", "4.36 (unfinished)"], "moved_with_spin": false, "rise_in_the_cell's_pressure_from_start_to_top_GPa": 0.49}}], "run_times": ["a search for paths on the learned potential PET-MAD-S 1.6 (113 atoms): 7,500 s on 16 vCPUs (AMD EPYC).", "r²SCAN relaxations and elastic bands in our DFT code, for a guest in a void, 18 runs (113 atoms): 24 to 122 s each on one H100.", "searches for saddles and their ends with a learned potential, and not DFT, 6 runs (113 atoms): 33 to 138 s each on one shared H100.", "searches for lower electronic states, and single points in r²SCAN, PBEsol and RPBE, in our DFT code, 7 runs (112 to 113 atoms): 30 to 80 s each on one H100.", "a search for paths on the learned potential PET-MAD-S 1.6, 2 runs (113 atoms): 1,874 to 2,885 s each on 4 vCPUs (AMD EPYC).", "r²SCAN relaxation of an element's crystal in our DFT code (2 atoms): 7 s on 8 vCPUs (AMD EPYC).", "PBEsol relaxation of an element's crystal in our DFT code (2 atoms): 6 s on 8 vCPUs (AMD EPYC).", "RPBE relaxation of an element's crystal in our DFT code (2 atoms): 7 s on 8 vCPUs (AMD EPYC).", "searches for lower electronic states, and single points in r²SCAN, PBEsol and RPBE, in our DFT code, 3 runs (112 atoms): 28 to 33 s each on one H200."]}